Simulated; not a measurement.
{"material": "amorphous Ge₄₇Se₅₃", "family": "infrared chalcogenide glasses", "design": {"base": "Ge", "second": "Se", "second_percent": 53, "third": null, "third_percent": 0, "fourth": null, "fourth_percent": 0}, "nominal_atomic_percent": {"Ge": 47.0, "Se": 53.0}, "method": "One cell of this glass, which learned potentials quenched from the melt and DFT then relaxed. One cell's values scatter about the glass's. The melts were cooled under a load, which was chosen to bring six trial glasses near their measured densities. So fast a quench leaves more disorder than a real glass has, and the composition may really crystallise or unmix. VASP then calculated the cells in r²SCAN+rVV10 at one k-point, without spin. A cell counts as relaxed if no force is over 0.15 eV/Å. A learned potential proposes how the ions follow a strain or a field, and directions in which it slides are pinned. That can leave one cell's modulus a fifth too high. The moduli are Voigt's averages, an upper bound. Neighbours are counted within 0.4 Å of the sum of their covalent radii but not across four-membered rings, and their means are over the atoms. The mean bond length averages each kind of bond's median. The formation energy is from the elements' crystals and molecules, whose runs had their own cutoff and k-meshes, with no correction. The electrons' responses are plain r²SCAN's. The spectrum is of independent electrons on a finer mesh, with the empty bands raised by HSE06's shift. Tauc's line is fitted where α is 100,000 to 400,000 per cm. The index is at 1550 nm, from that spectrum alone. The index leaves out the defects' absorption, below the Tauc gap or under 0.25 eV in r²SCAN. A nearly gapless cell's index can be a fifth from the others'.", "check_against_measurements": {"summary": "Against measurements on chalcogenide films and glasses, this method's mean error, and its root-mean-square error in a change, were: density 3% low and 4% (32 cases, and 1 with no value); Young's modulus 14% low and 20% (32 cases); index 7% high and 11% (18 cases); dielectric constant κ 4% high and 24% (8 cases, and 2 with no value); Tauc gap 22% low and 29% (27 cases). Over amorphous materials of all sorts, they were 1% high and 2% for 50 bond lengths, and 1% high and 13% for 53 coordination numbers. Between like materials the Tauc gap did no better than predicting no change. There were too few cases to judge dielectric constant κ. No formation energy or thermal conductivity was compared.", "properties": {"density": {"bar": "met", "least_change_taken_as_resolved": "10%"}, "Young's modulus": {"bar": "missed, with an error in a change of 20%, against a bar of 13% and 44% for predicting no change", "least_change_taken_as_resolved": "22%"}, "refractive index": {"bar": "missed, with an error in a change of 11%, against a bar of 3.5% and 22% for predicting no change", "least_change_taken_as_resolved": "13%"}, "mean bond length": {"bar": "missed, with an error in a change of 2.7% among films, against a bar of 2% and 22% for predicting no change", "least_change_taken_as_resolved": "4%"}, "mean coordination number": {"bar": "missed, with an error in a change of 13% (15% among films), against a bar of 10% and 69% for predicting no change", "least_change_taken_as_resolved": "17%"}}, "failed": {"Tauc gap, between like materials": "an error in a change of 29%, against a bar of 9% and 24% for predicting no change"}}, "atoms_in_the_cell": {"Ge": 47, "Se": 53}, "density_g_per_cm3": 4.638, "youngs_modulus_gpa": 22.46, "mean_coordination": 2.92, "mean_bond_length_angstrom": 2.494, "formation_energy_ev_per_atom": -0.133, "static_dielectric_constant": 19.278, "refractive_index": 3.207, "tauc_gap_ev": 1.124, "bulk_modulus_gpa": 19.326, "shear_modulus_gpa": 8.597, "electronic_dielectric_constant": 9.412, "hse06_gap_between_levels_at_gamma_ev": 0.891, "failures": [], "structure_from_the_learned_potential": {"cubic_cell_side_angstrom": 13.938, "positions_angstrom": {"Ge": [[1.113, 1.12, 1.453], [10.159, 8.566, 3.056], [1.579, 0.865, 12.999], [13.414, 0.605, 11.766], [13.82, 12.951, 2.601], [7.081, 9.81, 8.785], [10.546, 3.311, 8.55], [6.6, 5.061, 6.849], [11.659, 11.3, 6.478], [4.016, 8.313, 9.92], [2.511, 2.973, 10.222], [1.675, 10.713, 12.591], [12.879, 2.989, 5.793], [8.938, 0.316, 0.862], [5.521, 1.751, 8.507], [6.325, 10.829, 4.698], [0.982, 5.094, 13.805], [4.116, 2.535, 5.027], [13.064, 0.118, 9.333], [8.026, 9.19, 0.376], [10.806, 11.796, 10.304], [6.497, 13.388, 7.521], [12.165, 13.074, 13.318], [8.358, 5.688, 2.618], [9.428, 11.826, 5.531], [6.556, 0.625, 3.452], [7.352, 12.188, 2.799], [11.051, 7.029, 13.893], [0.497, 4.364, 9.577], [0.2, 9.306, 9.401], [3.006, 4.935, 7.404], [11.645, 2.98, 0.401], [13.312, 13.091, 7.071], [3.675, 7.351, 13.741], [9.627, 6.402, 10.144], [7.255, 7.863, 12.185], [7.131, 4.391, 10.944], [0.186, 7.715, 11.579], [1.055, 10.69, 5.159], [3.977, 8.676, 6.437], [4.124, 13.16, 10.446], [7.922, 0.739, 10.989], [3.436, 1.605, 2.221], [9.69, 9.786, 9.362], [10.582, 5.61, 5.712], [6.826, 3.015, 0.997], [2.61, 9.076, 2.617]], "Se": [[10.319, 3.115, 6.016], [12.758, 0.573, 5.267], [0.008, 3.289, 1.597], [7.808, 2.654, 9.145], [1.528, 12.132, 6.957], [2.653, 6.125, 1.497], [12.716, 10.507, 4.48], [4.86, 8.972, 4.09], [3.511, 0.379, 4.297], [7.695, 8.155, 2.547], [2.269, 2.932, 6.444], [2.13, 11.551, 3.199], [6.871, 11.281, 0.669], [7.497, 12.177, 9.297], [9.689, 11.779, 3.165], [11.303, 9.249, 7.61], [10.849, 6.096, 2.412], [5.785, 6.361, 13.447], [13.169, 2.656, 8.374], [8.193, 6.16, 5.206], [10.647, 13.859, 9.109], [7.363, 6.542, 9.474], [11.516, 0.589, 1.22], [2.58, 6.87, 11.66], [3.623, 9.689, 0.308], [10.596, 8.345, 11.077], [8.515, 2.041, 2.659], [13.161, 5.476, 11.228], [6.285, 2.72, 5.913], [13.531, 11.525, 0.531], [5.459, 1.168, 11.154], [2.422, 0.772, 9.338], [1.606, 8.468, 5.673], [4.367, 6.116, 5.874], [8.153, 9.844, 5.951], [9.504, 4.726, 11.734], [10.072, 12.238, 12.553], [5.741, 9.579, 11.262], [4.027, 3.781, 3.038], [11.022, 5.826, 8.287], [13.563, 7.612, 0.027], [4.257, 4.43, 9.392], [12.159, 2.54, 11.932], [10.475, 9.41, 0.662], [3.06, 12.895, 12.799], [2.47, 10.257, 10.017], [1.034, 6.091, 8.028], [13.237, 11.45, 10.454], [5.398, 0.828, 1.042], [4.972, 11.876, 6.361], [2.745, 2.94, 12.585], [8.472, 2.149, 13.156], [8.298, 13.867, 5.93]]}}, "structure_relaxed_by_dft": {"cubic_cell_side_angstrom": 13.96, "positions_angstrom": {"Ge": [[1.066, 1.1, 1.425], [10.309, 8.623, 3.032], [1.517, 0.781, 12.977], [13.357, 0.581, 11.745], [13.874, 12.941, 2.625], [7.288, 9.763, 8.506], [10.426, 3.485, 8.664], [6.726, 5.096, 6.881], [11.798, 11.476, 6.445], [4.068, 8.259, 10.004], [2.481, 2.947, 10.267], [1.622, 10.621, 12.58], [12.814, 3.179, 5.905], [8.889, 0.36, 0.938], [5.481, 1.688, 8.418], [6.407, 10.809, 4.556], [1.006, 5.213, 13.945], [4.074, 2.562, 5.022], [13.037, 0.302, 9.257], [8.104, 9.202, 0.268], [10.891, 11.784, 10.283], [6.519, 13.402, 7.414], [12.165, 13.06, 13.339], [8.382, 5.729, 2.494], [9.561, 11.88, 5.46], [6.603, 0.537, 3.609], [7.476, 12.233, 2.693], [11.064, 6.934, 13.921], [0.52, 4.406, 9.694], [0.202, 9.267, 9.477], [3.057, 5.018, 7.482], [11.642, 2.984, 0.386], [13.427, 13.303, 7.003], [3.7, 7.382, 13.908], [9.429, 6.448, 10.173], [7.253, 7.749, 12.211], [7.077, 4.223, 11.041], [0.242, 7.742, 11.722], [1.19, 10.813, 5.205], [4.194, 8.791, 6.495], [4.051, 13.152, 10.421], [7.829, 0.588, 11.069], [3.4, 1.519, 2.221], [9.806, 9.813, 9.215], [10.519, 5.553, 5.698], [6.609, 2.857, 0.939], [2.576, 9.11, 2.615]], "Se": [[10.238, 3.075, 6.14], [13.126, 0.828, 5.183], [13.917, 3.302, 1.584], [7.776, 2.48, 9.195], [1.596, 12.281, 7.005], [2.607, 6.279, 1.703], [12.89, 10.562, 4.501], [4.91, 8.951, 4.053], [3.339, 0.422, 4.367], [7.841, 8.23, 2.507], [2.218, 3.119, 6.389], [2.195, 11.651, 3.17], [6.964, 11.321, 0.57], [7.485, 12.12, 9.179], [9.815, 11.705, 3.099], [11.532, 9.378, 7.543], [10.906, 6.071, 2.397], [5.798, 6.391, 13.738], [13.057, 2.781, 8.457], [8.188, 6.178, 5.089], [10.658, 13.825, 9.02], [7.121, 6.387, 9.558], [11.529, 0.577, 1.209], [2.631, 6.825, 11.815], [3.622, 9.739, 0.364], [10.448, 8.409, 11.071], [8.387, 2.105, 2.697], [13.179, 5.502, 11.33], [6.257, 2.727, 5.941], [13.587, 11.535, 0.547], [5.392, 1.094, 11.215], [2.308, 0.774, 9.366], [1.754, 8.624, 5.872], [4.459, 6.172, 5.97], [8.269, 9.89, 5.928], [9.447, 4.717, 11.735], [10.099, 12.181, 12.519], [5.735, 9.515, 11.326], [4.064, 3.72, 2.972], [10.851, 6.028, 8.26], [13.576, 7.522, 0.168], [4.257, 4.384, 9.455], [12.052, 2.498, 11.933], [10.592, 9.358, 0.597], [2.996, 12.827, 12.813], [2.47, 10.21, 10.039], [1.081, 6.162, 8.181], [13.306, 11.451, 10.462], [5.322, 0.623, 1.081], [5.027, 11.911, 6.179], [2.678, 2.851, 12.619], [8.356, 2.077, 13.153], [8.372, 13.9, 5.836]]}}, "run_times": ["melt and quench on a learned NEP in LAMMPS, and an anneal on PET-MAD-S 1.6, 6 runs (100 atoms): 844 to 1,565 s each on 4 vCPUs (AMD EPYC).", "r²SCAN+rVV10 relaxation in VASP, 6 runs (100 atoms): 319 to 1,264 s each on 16 vCPUs (AMD EPYC, Intel Xeon).", "r²SCAN response to a field in VASP, 4 runs (100 atoms): 2,264 to 3,148 s each on 16 vCPUs (AMD EPYC).", "r²SCAN+rVV10 force constants in VASP, 4 runs (100 atoms): 411 to 595 s each on 16 vCPUs (AMD EPYC, Intel Xeon).", "r²SCAN+rVV10 elastic constants in VASP, 6 runs (100 atoms): 568 to 1,225 s each on 16 vCPUs (AMD EPYC, Intel Xeon).", "HSE06 levels in VASP, 4 runs (100 atoms): 133 to 157 s each on 16 vCPUs (AMD EPYC, Intel Xeon).", "r²SCAN optical spectrum in VASP, 4 runs (100 atoms): 314 to 632 s each on 16 vCPUs (AMD EPYC, Intel Xeon)."]}